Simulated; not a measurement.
{"material": "amorphous Si₇₀C₁₇B₁₃ at 2.314 g/cm³", "nominal_atomic_percent": {"B": 13.0, "C": 17.0, "Si": 70.0}, "how_its_cells_were_made": "Learned potentials (NEPs) cooled 6 melts of about 100 atoms (starting temperature 2800 to 3400 K) at 6.2 to 25 K/ps, at the stated density. Of several coolings of each, the amorphous one of lowest energy was annealed by the learned potential PET-MAD. The amorphous ones were 4 from NEP89 and 2 from the NEP fitted to PBEsol. VASP, in r²SCAN+rVV10 without spin, then relaxed each glass's atoms at 0 K. Springs hindered gas molecules from forming while it was hot. The density is an input. So fast a quench leaves far more dangling bonds than a real film has, and the composition may really crystallise or unmix.", "cell": "Number 3 of 6. One cell's values scatter about the glass's.", "atoms_in_the_cell": {"B": 12, "C": 17, "Si": 69}, "structure": {"method": "A learned potential's quench, last relaxed in r²SCAN+rVV10 by our DFT code.", "cubic_cell_side_angstrom": 11.769, "positions_angstrom": {"B": [[3.07, 10.4, 2.83], [5.43, 1.43, 1.87], [1.05, 9.53, 1.28], [3.52, 8.23, 1.33], [6.26, 6.97, 2.57], [7.67, 6.14, 2.43], [2.17, 8.94, 2.32], [3.03, 9.96, 1.15], [5.06, 8.1, 2.2], [2.33, 9.43, 3.98], [4.83, 9.51, 1.21], [1.84, 10.66, 0.09]], "C": [[0.03, 0.34, 9.73], [11.73, 2.75, 7.43], [10.44, 5.63, 8.63], [9.21, 1.21, 8.36], [9.22, 3.37, 1.52], [6.45, 4.07, 0.11], [9.32, 10.47, 10.55], [6.41, 2.68, 7.23], [7.95, 1.4, 11.15], [5.46, 1.74, 10.19], [11.69, 5.73, 5.49], [9.04, 5.72, 11.41], [9.11, 3.98, 6.34], [10.51, 3.07, 10.51], [10.67, 0.77, 0.83], [0.38, 10.07, 0.13], [7.9, 3.88, 9.15]], "Si": [[3.91, 0.48, 2.96], [5.5, 2.48, 5.57], [5.85, 5.71, 11.1], [1.91, 0.35, 10.43], [1.71, 1.33, 2.96], [0.03, 0.1, 4.15], [6.96, 2.9, 10.5], [6.65, 10.95, 8.31], [8.34, 0.16, 9.74], [10.78, 4.63, 7.01], [4.46, 0.36, 5.27], [10.75, 7.46, 4.94], [7.71, 5.36, 5.99], [9.92, 0.13, 2.5], [8.58, 9.67, 2.15], [4.04, 4.67, 2.61], [11.45, 10.7, 8.4], [10.4, 6.54, 0.73], [2.98, 3.87, 9.27], [7.88, 10.08, 6.43], [9.75, 11.68, 7.05], [5.51, 1.34, 8.32], [4.88, 3.18, 0.97], [10.89, 11.28, 11.24], [5.95, 10.21, 4.98], [4.88, 9.69, 9.3], [9.25, 7.21, 8.59], [0.23, 3.56, 11.64], [6.22, 9.91, 2.67], [4.72, 5.43, 9.07], [1.85, 6.09, 5.74], [5.85, 10.18, 11.41], [0.3, 6.36, 9.29], [2.09, 3.58, 3.67], [0.66, 9.67, 5.0], [8.28, 2.74, 7.68], [1.9, 2.81, 7.43], [11.65, 4.43, 4.03], [5.34, 7.8, 4.36], [8.02, 4.76, 1.0], [6.22, 0.73, 11.76], [8.74, 7.68, 6.34], [2.99, 7.64, 4.19], [6.46, 4.99, 3.75], [3.38, 0.91, 7.32], [0.67, 1.48, 0.89], [4.5, 6.41, 1.16], [1.69, 5.11, 10.7], [9.87, 3.05, 4.86], [9.35, 7.38, 2.77], [10.3, 9.1, 9.62], [8.11, 9.38, 11.58], [6.54, 4.53, 7.92], [3.72, 7.55, 9.18], [7.9, 7.05, 10.66], [1.8, 7.4, 7.77], [8.77, 2.25, 3.0], [10.84, 4.43, 1.78], [11.1, 1.48, 5.95], [2.94, 10.85, 8.63], [3.12, 3.89, 5.73], [6.48, 2.5, 3.34], [2.53, 7.29, 11.32], [9.52, 2.12, 0.12], [0.08, 7.95, 11.11], [9.49, 4.59, 9.95], [10.91, 1.9, 9.04], [1.4, 9.67, 7.28], [3.73, 2.27, 10.73]]}}, "density": {"method": "It's an input.", "g_per_cm3": 2.31}, "pressure": {"method": "The static pressure at that density, in r²SCAN+rVV10 by our DFT code.", "known_error": "It was within 1.5 GPa of VASP's in 19 films. It depends on the quench, and isn't a prediction of a deposited film's stress.", "gpa": -6.2}, "thermal_conductivity": {"method": "Calculated by the harmonic theory of Allen and Feldman, in r²SCAN+rVV10 without spin, by our plane-wave PAW DFT code. That relaxed the cell's atoms again at its volume, to 0.003 eV/Å, and found its force constants by perturbation theory, at 500 eV and the k-point (¼, ¼, ¼). They were interpolated to 4×4×4 wavevectors, with the long-ranged forces of the Born charges. A mode's diffusivity sums its couplings to the others by the heat flux, and we gave that sum's delta function a Gaussian's standard deviation of 1.3 meV, which is four spacings of the lower half of the modes. The modes have Bose–Einstein statistics, and the structure is frozen at every temperature. Anharmonicity, the long free paths of sound waves, any electrons' heat and a film's interfaces are left out.", "known_error": "It failed its check, and can read far too low. For 17 films of silicon nitride, silicon and carbon at room temperature, it gave a median 0.7 of the measured value, and 0.4 to 1.0 for eight in ten. It told them apart no better than one constant does. Hydrogenated silicon came out at a third of the measured value, and a bulk diamond-like carbon at under a tenth. Three carbon films read 0.8 to 1.5 at room temperature, and 0.4 to 0.9 at 100 K.", "cautions": ["Some of these results are doubtful; see the notes after them."], "at_300_k_w_per_m_k": 0.735, "along_x_y_and_z_at_300_k_w_per_m_k": [0.703, 0.778, 0.724], "by_temperature_w_per_m_k": {"100 K": 0.399, "150 K": 0.553, "200 K": 0.645, "250 K": 0.7, "300 K": 0.735, "400 K": 0.775, "500 K": 0.795, "600 K": 0.807}, "notes_on_the_results": {"cautions": ["In this cell, halving or doubling the Gaussian changes the value at 100 K by 15%."]}}, "dielectric_response": {"method": "Perturbation theory in r²SCAN+rVV10 by our DFT code, on a shifted 2×2×2 mesh, with the ions' part from the harmonic modes at Γ. One soft mode can dominate that part in a cell.", "known_error": "These weren't checked against measurements, and defect levels in a quenched cell's gap can inflate them. In 16 cells the electronic constant was a median 7% above that of a method in VASP, and the static one 11%. In this cell, the program warned that the k-points may be too few for this response.", "electronic_dielectric_constant": 20.0, "static_dielectric_constant": 23.5, "mean_born_charges_e": {"B": -0.82, "C": -3.11, "Si": 0.91}}, "run_times": ["r²SCAN+rVV10 relaxation, perturbation theory with a field and Allen–Feldman sums in our DFT code (98 atoms): 725 s on 16 vCPUs (AMD EPYC)."]}